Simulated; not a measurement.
{"formula": "CrSb2", "space_group": "Pnnm", "property": "relaxed structure and ground state", "method": {"name": "BEEF-vdW", "program": "VASP 6.6.1", "in_general": "The crystal is relaxed with density functional theory in VASP, a plane-wave PAW code, using BEEF-vdW, a nonlocal van der Waals functional that was trained on molecules, solids and surfaces, with spin. DFT starts from a learned potential's guess (PET-MAD or PET-OMat) where that lies near the starting structure, and from the starting structure too where the guess goes far. A few collinear magnetic orders are tried wherever a moment survives, and the relaxation keeps the starting symmetry unless such an order lowers it. All this is at 0 K, for perfectly ordered crystals, without zero-point energy, spin–orbit coupling or a Hubbard U. VASP gives the energies, forces and stresses, and our own optimiser moves the atoms and the cell, with the stress corrected for the finite cutoff."}, "structure": {"cell": {"a": 6.113, "b": 7.001, "c": 3.353}, "sites": [["Cr", "2a", 0, 0, 0], ["Sb", "4g", 0.1797, 0.3637, 0]], "relaxed_in": "BEEF-vdW", "starting_structure": "a measured one from the Crystallography Open Database", "before_relaxation": {"space_group": "Pnnm", "cell": {"a": 6.027, "b": 6.874, "c": 3.272}, "sites": [["Cr", "2a", 0, 0, 0], ["Sb", "4g", 0.1764, 0.3638, 0]]}}, "values": {"volume_Å3_per_atom": 23.92, "density_g_per_cm3": 6.84, "formation_energy_eV_per_atom": 0.052, "band_gap_eV": 0.0, "magnetic_order": "antiferromagnetic", "net_spin_moment_μB_per_formula_unit": 0.0, "largest_atomic_spin_moment_μB": 2.86}, "measured": ["Measured at an unlisted temperature: a = 6.027 Å, b = 6.874 Å and c = 3.272 Å (Acta Chemica Scandinavica A 33, 469, 1979; COD 9012573). The relaxed volume is 5.9% larger. In the measured cell, the relaxed fractional coordinates put every atom within 0.02 Å of its measured place."], "notes_on_the_results": {"notes": ["Relaxed CrSb₂: space group Pnnm, 6 atoms in the primitive cell, 23.92 Å³ per atom, 6.84 g/cm³", "Neighbours: Cr has 6 Sb (4 at 2.75 and 2 at 2.77 Å) and 2 Cr at 3.35 Å. Sb has 3 Cr (2 at 2.75 and 1 at 2.77 Å) and 1 Sb at 2.91 Å.", "Formation energy: 0.052 eV per atom, from antiferromagnetic bcc Cr (space group Im-3m) and rhombohedral Sb (space group R-3m).", "Magnetism: antiferromagnetic, with no net moment. Spins are opposed in all of the Cr–Cr pairs at 3.35 Å. The spins form alternating (011) layers, 3.0 Å apart. The moments within atomic spheres, whose radii are about 0.4 of each atom's shortest bond and so grow with it, are Cr ±2.86, Sb ±0.05 μB.", "This is the lowest state found from 13 collinear starts. On the structure relaxed from parallel spins, rougher runs with fewer k-points give the states these energies in meV per Cr, by the share of Cr–Cr pairs that are opposed: this order (all at 3.47 Å, none at 6.09 Å, half at 6.97 Å and all at 7.01 Å), −79; all at 3.47 Å, all at 6.09 Å, half at 6.97 Å and 1/3 at 7.01 Å, −79; all at 3.47 Å, half at 6.09 Å, half at 6.97 Å and half at 7.01 Å, −79; all at 3.47 Å, half at 6.09 Å, half at 6.97 Å and 1/3 at 7.01 Å, −76; parallel, 0. With each relaxed and with the full k-points, this state lies 107 meV per Cr below parallel spins. The list leaves out further states, from −76 up.", "This order strains the crystal by up to 0.6% and shifts atoms by up to 0.02 Å, which is averaged out in the structure above.", "Band gap (BEEF-vdW): none, as the valence and conduction bands overlap, by at least 0.13 eV. The density of states at the Fermi level, averaged over about 0.1 eV, is 0.20 per eV per atom."]}, "run_times": {"this_calculation": ["VASP, BEEF-vdW single point, 21 runs (spin-polarised): from 36 s (6 atoms, 32 k-points, light settings) to 21 min (12 atoms, 192 k-points) on 16 vCPUs, summing to 2.1 h.", "VASP, BEEF-vdW single point, 5 runs (24 atoms, spin-polarised): from 11 min (48 k-points, light settings) to 44 min (96 k-points) on 32 vCPUs, summing to 1.8 h.", "The learned potential PET-OMat, finite-difference Hessian to precondition DFT's relaxation, 6 runs: from 8 s (6 atoms) to 11 s (24 atoms) on 4 vCPUs, summing to 58 s.", "VASP, BEEF-vdW relaxation, 5 runs (spin-polarised): from 4.4 min (6 atoms, 144 k-points, 4 steps) to 38 min (12 atoms, 96 k-points, 5 steps) on 16 vCPUs, summing to 1.7 h.", "VASP, BEEF-vdW relaxation (24 atoms, 48 k-points, spin-polarised, 5 steps): 76 min on 32 vCPUs (Intel Xeon).", "VASP, BEEF-vdW single point with band energies (12 atoms, 192 k-points, bands at 183 k-points, spin-polarised): 57 min on 16 vCPUs (AMD EPYC).", "Together these used 174 vCPU-hours."]}}